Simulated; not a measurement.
{"series": "Core levels after adsorption of InMe3 on bare silicides and aluminides", "what_changes": "the compound", "about": "These values are gathered from the members' own records, and the series may have further members that aren't given here. A pair of members is compared in the methods that have both. The methods disagree on it if two put it in opposite orders, each by more than any stated margin, and it's otherwise too close to tell if one is within that margin. Signs are counted likewise. A percentage is null where the mean size is within the margin. Agreement between methods doesn't show that they're right.", "quantities": [{"quantity": "In 3d5/2 binding energy from the Fermi level, in eV", "methods_and_checks": ["Plane-wave PAW DFT in VASP 6.6.1, as the difference of total energies with and without a core hole, corrected on a surface for the hole's periodic images. Each functional takes the same structure, which r²SCAN+rVV10 in our DFT code relaxed, mostly from a learned potential's proposal. Each element's binding energies are tied to one measured line, so the functionals' agreement on their size shows little, and it's their changes between members that test them. The runs have a frozen core, and on our test molecules r²SCAN's 2p shifts of Al, Si, P and S were on average 6 to 7% larger than all-electron PySCF's, by up to 0.6 eV, and some metals' were off by as large a share or more. A small shift whose initial- and final-state parts nearly cancel can be off by a larger one. A member with unlike atoms of an element gives the sort that its note names. Unless the quantity names an element, that atom can be of another element from one member to the next, as the one that binds comes first. Outside metals each face has its own zero, its vacuum level, so a change of binding energy between faces includes that of their potentials, and spectra wouldn't show it as it stands. Members can differ in their site and coverage, and their own records have the known errors."], "members": [{"member": "bare C54-TiSi₂(001)", "note": "3d5/2 of In in InMe3, bonded to 3 C, and to 2 Si of the surface; its sort is unchecked against measurements", "r²SCAN": 443.83, "RPBE": 443.82, "PBEsol": 443.82}, {"member": "bare NiSi(010), in the setting Pnma, whose b is the shortest axis", "note": "3d5/2 of In in InMe3, bonded to 2 C, and to 2 Ni of the surface; its own record has a doubt; its sort is unchecked against measurements", "r²SCAN": 443.8, "RPBE": 443.82, "PBEsol": 443.82}, {"member": "bare RuAl(110)", "note": "3d5/2 of In in InMe3, bonded to 3 C, and to Al and 2 Ru of the surface; its sort is unchecked against measurements", "r²SCAN": 443.6, "RPBE": 443.64, "PBEsol": 443.65}], "agreement": {"margin": 0.1, "all methods": {"on_each_member's_sign": {"agree": 3, "disagree": 0}, "on_each_pair's_order": {"agree": 2, "disagree": 0, "too_close_to_tell": 1}}, "RPBE against r²SCAN": {"on_each_member's_sign": {"agree": 3, "disagree": 0}, "on_each_pair's_order": {"agree": 2, "disagree": 0, "too_close_to_tell": 1}, "mean_difference": 0.0167, "mean_absolute_difference_as_percent_of_the_mean_size": 0.0, "mean_absolute_difference_in_changes_between_members_as_percent_of_their_mean_size": 21.7}, "PBEsol against r²SCAN": {"on_each_member's_sign": {"agree": 3, "disagree": 0}, "on_each_pair's_order": {"agree": 2, "disagree": 0, "too_close_to_tell": 1}, "mean_difference": 0.02, "mean_absolute_difference_as_percent_of_the_mean_size": 0.0, "mean_absolute_difference_in_changes_between_members_as_percent_of_their_mean_size": 26.1}}}, {"quantity": "shift from free InMe3's In bonded to 3 C, in eV", "methods_and_checks": ["Plane-wave PAW DFT in VASP 6.6.1, as the difference of total energies with and without a core hole, corrected on a surface for the hole's periodic images. Each functional takes the same structure, which r²SCAN+rVV10 in our DFT code relaxed, mostly from a learned potential's proposal. Each element's binding energies are tied to one measured line, so the functionals' agreement on their size shows little, and it's their changes between members that test them. The runs have a frozen core, and on our test molecules r²SCAN's 2p shifts of Al, Si, P and S were on average 6 to 7% larger than all-electron PySCF's, by up to 0.6 eV, and some metals' were off by as large a share or more. A small shift whose initial- and final-state parts nearly cancel can be off by a larger one. A member with unlike atoms of an element gives the sort that its note names. Unless the quantity names an element, that atom can be of another element from one member to the next, as the one that binds comes first. Outside metals each face has its own zero, its vacuum level, so a change of binding energy between faces includes that of their potentials, and spectra wouldn't show it as it stands. Members can differ in their site and coverage, and their own records have the known errors."], "members": [{"member": "bare C54-TiSi₂(001)", "note": "3d5/2 of In in InMe3, bonded to 3 C, and to 2 Si of the surface; counted from free InMe3's In bonded to 3 C; its sort is unchecked against measurements", "r²SCAN": -2.91, "RPBE": -2.92, "PBEsol": -2.84}, {"member": "bare NiSi(010), in the setting Pnma, whose b is the shortest axis", "note": "3d5/2 of In in InMe3, bonded to 2 C, and to 2 Ni of the surface; counted from free InMe3's In bonded to 3 C; its own record has a doubt; its sort is unchecked against measurements", "r²SCAN": -1.97, "RPBE": -2.04, "PBEsol": -1.96}, {"member": "bare RuAl(110)", "note": "3d5/2 of In in InMe3, bonded to 3 C, and to Al and 2 Ru of the surface; counted from free InMe3's In bonded to 3 C; its sort is unchecked against measurements", "r²SCAN": -2.15, "RPBE": -2.18, "PBEsol": -2.06}], "agreement": {"margin": 0.1, "all methods": {"on_each_member's_sign": {"agree": 3, "disagree": 0}, "on_each_pair's_order": {"agree": 2, "disagree": 0, "too_close_to_tell": 1}}, "RPBE against r²SCAN": {"on_each_member's_sign": {"agree": 3, "disagree": 0}, "on_each_pair's_order": {"agree": 3, "disagree": 0}, "mean_difference": -0.0367, "mean_absolute_difference_as_percent_of_the_mean_size": 1.6, "mean_absolute_difference_in_changes_between_members_as_percent_of_their_mean_size": 6.4}, "PBEsol against r²SCAN": {"on_each_member's_sign": {"agree": 3, "disagree": 0}, "on_each_pair's_order": {"agree": 2, "disagree": 0, "too_close_to_tell": 1}, "mean_difference": 0.0567, "mean_absolute_difference_as_percent_of_the_mean_size": 2.4, "mean_absolute_difference_in_changes_between_members_as_percent_of_their_mean_size": 8.5}}}, {"quantity": "C 1s binding energy from the Fermi level, in eV", "methods_and_checks": ["Plane-wave PAW DFT in VASP 6.6.1, as the difference of total energies with and without a core hole, corrected on a surface for the hole's periodic images. Each functional takes the same structure, which r²SCAN+rVV10 in our DFT code relaxed, mostly from a learned potential's proposal. Each element's binding energies are tied to one measured line, so the functionals' agreement on their size shows little, and it's their changes between members that test them. The runs have a frozen core, and on our test molecules r²SCAN's 2p shifts of Al, Si, P and S were on average 6 to 7% larger than all-electron PySCF's, by up to 0.6 eV, and some metals' were off by as large a share or more. A small shift whose initial- and final-state parts nearly cancel can be off by a larger one. A member with unlike atoms of an element gives the sort that its note names. Unless the quantity names an element, that atom can be of another element from one member to the next, as the one that binds comes first. Outside metals each face has its own zero, its vacuum level, so a change of binding energy between faces includes that of their potentials, and spectra wouldn't show it as it stands. Members can differ in their site and coverage, and their own records have the known errors."], "members": [{"member": "bare C54-TiSi₂(001)", "note": "1s of C in InMe3, bonded to 3 H and In, and to Ti of the surface; its sort is unchecked against measurements", "r²SCAN": 283.57, "RPBE": 283.59, "PBEsol": 283.65}, {"member": "bare NiSi(010), in the setting Pnma, whose b is the shortest axis", "note": "1s of C in InMe3, bonded to 3 H, and to Ni of the surface; its own record has a doubt; its sort is unchecked against measurements", "r²SCAN": 283.05, "RPBE": 283.13, "PBEsol": 283.19}, {"member": "bare RuAl(110)", "note": "1s of C in InMe3, bonded to 3 H and In, and to Ru of the surface; its sort is unchecked against measurements", "r²SCAN": 283.3, "RPBE": 283.39, "PBEsol": 283.47}], "agreement": {"margin": 0.1, "all methods": {"on_each_member's_sign": {"agree": 3, "disagree": 0}, "on_each_pair's_order": {"agree": 3, "disagree": 0}}, "RPBE against r²SCAN": {"on_each_member's_sign": {"agree": 3, "disagree": 0}, "on_each_pair's_order": {"agree": 3, "disagree": 0}, "mean_difference": 0.0633, "mean_absolute_difference_as_percent_of_the_mean_size": 0.0, "mean_absolute_difference_in_changes_between_members_as_percent_of_their_mean_size": 13.5}, "PBEsol against r²SCAN": {"on_each_member's_sign": {"agree": 3, "disagree": 0}, "on_each_pair's_order": {"agree": 3, "disagree": 0}, "mean_difference": 0.13, "mean_absolute_difference_as_percent_of_the_mean_size": 0.0, "mean_absolute_difference_in_changes_between_members_as_percent_of_their_mean_size": 17.3}}}, {"quantity": "shift from free InMe3's C bonded to 3 H and In, in eV", "methods_and_checks": ["Plane-wave PAW DFT in VASP 6.6.1, as the difference of total energies with and without a core hole, corrected on a surface for the hole's periodic images. Each functional takes the same structure, which r²SCAN+rVV10 in our DFT code relaxed, mostly from a learned potential's proposal. Each element's binding energies are tied to one measured line, so the functionals' agreement on their size shows little, and it's their changes between members that test them. The runs have a frozen core, and on our test molecules r²SCAN's 2p shifts of Al, Si, P and S were on average 6 to 7% larger than all-electron PySCF's, by up to 0.6 eV, and some metals' were off by as large a share or more. A small shift whose initial- and final-state parts nearly cancel can be off by a larger one. A member with unlike atoms of an element gives the sort that its note names. Unless the quantity names an element, that atom can be of another element from one member to the next, as the one that binds comes first. Outside metals each face has its own zero, its vacuum level, so a change of binding energy between faces includes that of their potentials, and spectra wouldn't show it as it stands. Members can differ in their site and coverage, and their own records have the known errors."], "members": [{"member": "bare C54-TiSi₂(001)", "note": "1s of C in InMe3, bonded to 3 H and In, and to Ti of the surface; counted from free InMe3's C bonded to 3 H and In; its sort is unchecked against measurements", "r²SCAN": -2.03, "RPBE": -2.09, "PBEsol": -1.99}, {"member": "bare NiSi(010), in the setting Pnma, whose b is the shortest axis", "note": "1s of C in InMe3, bonded to 3 H, and to Ni of the surface; counted from free InMe3's C bonded to 3 H and In; its own record has a doubt; its sort is unchecked against measurements", "r²SCAN": -1.58, "RPBE": -1.66, "PBEsol": -1.55}, {"member": "bare RuAl(110)", "note": "1s of C in InMe3, bonded to 3 H and In, and to Ru of the surface; counted from free InMe3's C bonded to 3 H and In; its sort is unchecked against measurements", "r²SCAN": -1.3, "RPBE": -1.35, "PBEsol": -1.2}], "agreement": {"margin": 0.1, "all methods": {"on_each_member's_sign": {"agree": 3, "disagree": 0}, "on_each_pair's_order": {"agree": 3, "disagree": 0}}, "RPBE against r²SCAN": {"on_each_member's_sign": {"agree": 3, "disagree": 0}, "on_each_pair's_order": {"agree": 3, "disagree": 0}, "mean_difference": -0.0633, "mean_absolute_difference_as_percent_of_the_mean_size": 3.9, "mean_absolute_difference_in_changes_between_members_as_percent_of_their_mean_size": 4.1}, "PBEsol against r²SCAN": {"on_each_member's_sign": {"agree": 3, "disagree": 0}, "on_each_pair's_order": {"agree": 3, "disagree": 0}, "mean_difference": 0.0567, "mean_absolute_difference_as_percent_of_the_mean_size": 3.5, "mean_absolute_difference_in_changes_between_members_as_percent_of_their_mean_size": 9.6}}}, {"quantity": "shift from the substrate's own line, of a surface atom that the species has changed, in eV", "methods_and_checks": ["Plane-wave PAW DFT in VASP 6.6.1, as the difference of total energies with and without a core hole, corrected on a surface for the hole's periodic images. Each functional takes the same structure, which r²SCAN+rVV10 in our DFT code relaxed, mostly from a learned potential's proposal. Each element's binding energies are tied to one measured line, so the functionals' agreement on their size shows little, and it's their changes between members that test them. The runs have a frozen core, and on our test molecules r²SCAN's 2p shifts of Al, Si, P and S were on average 6 to 7% larger than all-electron PySCF's, by up to 0.6 eV, and some metals' were off by as large a share or more. A small shift whose initial- and final-state parts nearly cancel can be off by a larger one. A member with unlike atoms of an element gives the sort that its note names. Unless the quantity names an element, that atom can be of another element from one member to the next, as the one that binds comes first. Outside metals each face has its own zero, its vacuum level, so a change of binding energy between faces includes that of their potentials, and spectra wouldn't show it as it stands. Members can differ in their site and coverage, and their own records have the known errors."], "members": [{"member": "bare C54-TiSi₂(001)", "note": "2p3/2 of surface Ti bonded to H and 8 Si, and to C of the species; its sort is unchecked against measurements", "r²SCAN": 0.79, "RPBE": 0.72, "PBEsol": 0.72}, {"member": "bare NiSi(010), in the setting Pnma, whose b is the shortest axis", "note": "2p3/2 of surface Ni bonded to 4 Si, and to C and In of the species; its own record has a doubt; its sort is unchecked against measurements", "r²SCAN": -0.55, "RPBE": -0.53, "PBEsol": -0.53}, {"member": "bare RuAl(110)", "note": "3d5/2 of surface Ru bonded to H, 6 Al and 4 Ru, and to C and In of the species; its sort is unchecked against measurements", "r²SCAN": 0.26, "RPBE": 0.23, "PBEsol": 0.25}], "agreement": {"margin": 0.1, "all methods": {"on_each_member's_sign": {"agree": 3, "disagree": 0}, "on_each_pair's_order": {"agree": 3, "disagree": 0}}, "RPBE against r²SCAN": {"on_each_member's_sign": {"agree": 3, "disagree": 0}, "on_each_pair's_order": {"agree": 3, "disagree": 0}, "mean_difference": -0.0267, "mean_absolute_difference_as_percent_of_the_mean_size": 7.5, "mean_absolute_difference_in_changes_between_members_as_percent_of_their_mean_size": 6.7}, "PBEsol against r²SCAN": {"on_each_member's_sign": {"agree": 3, "disagree": 0}, "on_each_pair's_order": {"agree": 3, "disagree": 0}, "mean_difference": -0.02, "mean_absolute_difference_as_percent_of_the_mean_size": 6.3, "mean_absolute_difference_in_changes_between_members_as_percent_of_their_mean_size": 6.7}}}]}